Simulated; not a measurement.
{"formula": "Ga2O3", "crystal": "α-Ga2O3", "space_group": "R-3c", "property": "how much a point defect lowers the lattice thermal conductivity", "of": {"defect": "a vacancy on O's site", "site": "18e (0.3033, 0, 0.25)", "charge": 0, "unpaired_electrons": 0, "masses_amu": {"O": 16.0}, "1e20_per_cm3_as_percent_of_the_atoms": 0.097}, "series": ["Defects on O's site in α-Ga2O3, at a charge of 0, as scatterers of heat", "A vacancy on O's site in α-Ga2O3, at each charge, as a scatterer of heat", "A vacancy on O's site in different crystals, at a charge of 0, as a scatterer of heat"], "method": {"programs": "VASP 6.6.1 for the forces, phono3py 4.13 for three-phonon scattering and the Boltzmann equation, FourPhonon 1.3 for four-phonon scattering, and our own scripts for the sum over the three lowest branches, isotope scattering (by Tamura's formula), relaxations, force constants and T-matrix", "steps": ["The defect was relaxed in r²SCAN from only 3 starting structures, which ended within 0.01 eV of each other, and the lowest was kept, so a lower structure may have been missed. Its charge and spin were chosen to give a closed shell, and we haven't checked that this charge is the stable one at any Fermi level.", "It was relaxed in r²SCAN in supercells of 80 and 160 sites, and from r²SCAN's structure in HSE06 and in PBEsol in 80, each at that method's own lattice constants. Its distances and stretching constants are given for the large supercell in r²SCAN, and for the small one in the other two.", "In each of those, force constants were calculated for the first neighbours of the vacant site, and for any far-moved or spin-bearing atoms and their neighbours, by moves of ±0.02 Å, with symmetry used for equivalent atoms. In r²SCAN's small supercell that was done for the nearest 16 atoms, out to about the second neighbours, and every method takes the outer ones' part from there. HSE06 and PBEsol take the change from the small supercell to the large one from r²SCAN. Further out, to about 8 Å, the change in the force constants comes from the defect's strain and the pure crystal's third-order constants.", "Each phonon's rate of scattering is the T-matrix's, which holds to all orders for one defect in an endless crystal (after Mingo and others, 2010). It's averaged over the defect's orientations, multiplied by the concentration, and added to the phonon's other rates. A rate that is given for a frequency is a weighted mean over the phonons within about 12% of it, each scaled to it as the fourth power (or within about 20% and as the square, for the pure crystal's). So near a sharp resonance it can be far from the rate at that very frequency. Mass and bonds interfere, so their separate parts don't add up to the whole. A resonance here is a frequency at which one scattering channel's phase shift rises through an odd multiple of π/2, where that channel scatters as strongly as it can. It may be sharp or very broad, and is counted only if the shift goes on by at least 0.1π before it falls back. The shifts are found with the crystal's spectrum smoothed over about 0.2% of its highest frequency, so a resonance that needs a sharper feature of that spectrum, such as a flat band's edge, isn't counted. In 200 tests on coarser grids of frequencies and wavevectors, 96% gave the same result within 3%. In the others the lowest resonance moved by up to 60%, or was found on only one grid.", "The pure crystal was relaxed in each method, at 0 K and with no thermal expansion. HSE06's was relaxed in r²SCAN with the hybrid's change in the forces and stress added, as found in a supercell of 80 atoms.", "Its harmonic force constants come from moving each atom by ±0.02 Å, in r²SCAN in a supercell of 160 atoms. HSE06's and PBEsol's are those, plus the method's own difference from r²SCAN in 80 atoms. Each supercell has one k-point, away from Γ, and a cutoff of 420 eV. The dipoles' long-range part has VASP's Born charges in PBEsol, and the electronic permittivity in r²SCAN from our DFT code. It's multiplied by 1.05 in HSE06 and 0.90 in PBEsol, as fitted to their distant force constants.", "Its third- and fourth-order constants were fitted to the forces in small, randomly shaken supercells, in r²SCAN and in PBEsol. HSE06 has no fit of its own. It takes r²SCAN's, with the third order multiplied by 0.96, the ratio of the two methods' cubic forces in one shaken supercell.", "The conductivity is the lattice's alone, with three-phonon, four-phonon and natural isotope scattering, and is a mean over directions unless one is named. Relaxation times were summed over a mesh of 2,535 wavevectors, except in the three lowest branches, which our own script summed over 6,000 distinct ones that crowd towards Γ. There the three- and four-phonon rates are interpolated, with the three-phonon ones near Γ calculated on meshes two and four times as fine. For longer waves than were calculated, both are taken to fall as the square of the frequency. What the full solution of the Boltzmann equation adds to the relaxation times' result was taken from a mesh of 441 wavevectors, and the tunnelling between branches was added."], "known_error": "This method missed our pass mark against measurements at 300 K. For 11 impurities that give few free carriers, r²SCAN's added thermal resistivity is typically off by a factor of 1.6, either way, where the mark was 1.5. The worst three are off by 2.5 to 3, and the conductivity itself typically by 22%. Of 21 pairs of their samples that differ clearly, 15 are in the right order. A twelfth impurity gave no result. No oxide is in that check. The change in the force constants is cut off beyond the nearest atoms, in every method alike. Against r²SCAN's own forces for a frozen sound wave, on ten dopants, that put the bonds' part of the scattering off by about 10% in the middle of the acoustic band, and by a typical factor of 1.5 (2.7 at worst) at the lowest frequencies tested, either way. Against published calculations of 12 defects, r²SCAN's added resistivity is within 40% for nine. For three shallow dopants it's about two to four times smaller than theirs, which we haven't explained."}, "results": {"r²SCAN": {"mean_conductivity_at_300_K_W_per_m_K": {"pure": 16.2, "1e17 per cm³": 16.2, "1e18 per cm³": 16.1, "1e19 per cm³": 15.9, "1e20 per cm³": 14.3, "1e21 per cm³": 8.93}, "defects_per_cm3_that_lower_it_by": {"a tenth": 8.2e+19, "half": "over 1e21"}, "with_1e20_defects_per_cm3": {"fall_at_300_K_percent": 12, "added_thermal_resistivity_at_300_K_m_K_per_kW": 8.1, "other_conductivities_W_per_m_K": {"across c, at 300 K": {"pure": 16.4, "with_defects": 14.5}, "along c, at 300 K": {"pure": 15.7, "with_defects": 13.8}, "at 200 K": {"pure": 28.0, "with_defects": 22.8}, "at 400 K": {"pure": 11.6, "with_defects": 10.6}, "at 600 K": {"pure": 7.45, "with_defects": 7.06}, "with boundaries that limit free paths to 20 nm, at 300 K": {"pure": 5.98, "with_defects": 5.52}, "with boundaries that limit free paths to 100 nm, at 300 K": {"pure": 9.24, "with_defects": 8.27}, "with boundaries that limit free paths to 1000 nm, at 300 K": {"pure": 13.1, "with_defects": 11.5}}, "below_which_half_of_the_heat_is_carried_by_relaxation_times_at_300_K": {"frequency_THz": {"pure": 2.6}, "free_path_nm": {"pure": 65}}, "mean_scattering_rates_of_phonons_at_300_K_per_ns": {"1.5 THz": {"by_the_defects": 110, "in_the_pure_crystal": 40}, "2 THz": {"by_the_defects": 6.2, "in_the_pure_crystal": 70}, "3 THz": {"by_the_defects": 30, "in_the_pure_crystal": 180}, "4 THz": {"by_the_defects": 61, "in_the_pure_crystal": 370}, "6 THz": {"by_the_defects": 80, "in_the_pure_crystal": 420}, "8 THz": {"by_the_defects": 92, "in_the_pure_crystal": 850}}}, "lowest_resonance": {"frequency_THz": 1.5}, "the_neighbours_of_the_empty_site": [{"to": "1 Ga", "distance_Å": 1.62}, {"to": "1 Ga", "distance_Å": 1.64}, {"to": "2 Ga", "distance_Å": 2.19}], "O's_neighbours_in_the_pure_crystal": [{"to": "2 Ga", "distance_Å": 1.93, "stretching_constant_eV_per_Å2": 6.8}, {"to": "2 Ga", "distance_Å": 2.07, "stretching_constant_eV_per_Å2": 1.5}]}, "HSE06": {"mean_conductivity_at_300_K_W_per_m_K": {"pure": 14.6, "1e17 per cm³": 14.6, "1e18 per cm³": 14.5, "1e19 per cm³": 14.3, "1e20 per cm³": 13.0, "1e21 per cm³": 8.36}, "defects_per_cm3_that_lower_it_by": {"a tenth": 9.3e+19, "half": "over 1e21"}, "with_1e20_defects_per_cm3": {"fall_at_300_K_percent": 11, "added_thermal_resistivity_at_300_K_m_K_per_kW": 8.1, "other_conductivities_W_per_m_K": {"across c, at 300 K": {"pure": 14.7, "with_defects": 13.2}, "along c, at 300 K": {"pure": 14.4, "with_defects": 12.8}, "at 200 K": {"pure": 24.8, "with_defects": 20.6}, "at 400 K": {"pure": 10.4, "with_defects": 9.66}, "at 600 K": {"pure": 6.83, "with_defects": 6.51}, "with boundaries that limit free paths to 20 nm, at 300 K": {"pure": 5.68, "with_defects": 5.3}, "with boundaries that limit free paths to 100 nm, at 300 K": {"pure": 8.57, "with_defects": 7.78}, "with boundaries that limit free paths to 1000 nm, at 300 K": {"pure": 11.9, "with_defects": 10.6}}, "below_which_half_of_the_heat_is_carried_by_relaxation_times_at_300_K": {"frequency_THz": {"pure": 2.6}, "free_path_nm": {"pure": 58}}, "mean_scattering_rates_of_phonons_at_300_K_per_ns": {"1.5 THz": {"by_the_defects": 90, "in_the_pure_crystal": 47}, "2 THz": {"by_the_defects": 6.4, "in_the_pure_crystal": 82}, "3 THz": {"by_the_defects": 33, "in_the_pure_crystal": 220}, "4 THz": {"by_the_defects": 62, "in_the_pure_crystal": 420}, "6 THz": {"by_the_defects": 79, "in_the_pure_crystal": 470}, "8 THz": {"by_the_defects": 96, "in_the_pure_crystal": 980}}}, "lowest_resonance": {"frequency_THz": 1.4}, "the_neighbours_of_the_empty_site": [{"to": "1 Ga", "distance_Å": 1.61}, {"to": "1 Ga", "distance_Å": 1.65}, {"to": "2 Ga", "distance_Å": 2.19}], "O's_neighbours_in_the_pure_crystal": [{"to": "2 Ga", "distance_Å": 1.92, "stretching_constant_eV_per_Å2": 6.3}, {"to": "2 Ga", "distance_Å": 2.08, "stretching_constant_eV_per_Å2": 1.1}]}, "PBEsol": {"mean_conductivity_at_300_K_W_per_m_K": {"pure": 15.1, "1e17 per cm³": 15.1, "1e18 per cm³": 15.1, "1e19 per cm³": 14.8, "1e20 per cm³": 13.3, "1e21 per cm³": 8.42}, "defects_per_cm3_that_lower_it_by": {"a tenth": 8.2e+19, "half": "over 1e21"}, "with_1e20_defects_per_cm3": {"fall_at_300_K_percent": 12, "added_thermal_resistivity_at_300_K_m_K_per_kW": 8.7, "other_conductivities_W_per_m_K": {"across c, at 300 K": {"pure": 15.4, "with_defects": 13.7}, "along c, at 300 K": {"pure": 14.4, "with_defects": 12.7}, "at 200 K": {"pure": 26.0, "with_defects": 21.2}, "at 400 K": {"pure": 10.8, "with_defects": 9.87}, "at 600 K": {"pure": 6.99, "with_defects": 6.62}, "with boundaries that limit free paths to 20 nm, at 300 K": {"pure": 5.72, "with_defects": 5.29}, "with boundaries that limit free paths to 100 nm, at 300 K": {"pure": 8.75, "with_defects": 7.84}, "with boundaries that limit free paths to 1000 nm, at 300 K": {"pure": 12.3, "with_defects": 10.8}}, "below_which_half_of_the_heat_is_carried_by_relaxation_times_at_300_K": {"frequency_THz": {"pure": 2.5}, "free_path_nm": {"pure": 62}}, "mean_scattering_rates_of_phonons_at_300_K_per_ns": {"1.5 THz": {"by_the_defects": 100, "in_the_pure_crystal": 43}, "2 THz": {"by_the_defects": 7.0, "in_the_pure_crystal": 75}, "3 THz": {"by_the_defects": 40, "in_the_pure_crystal": 200}, "4 THz": {"by_the_defects": 56, "in_the_pure_crystal": 380}, "6 THz": {"by_the_defects": 82, "in_the_pure_crystal": 420}, "8 THz": {"by_the_defects": 96, "in_the_pure_crystal": 940}}}, "lowest_resonance": {"frequency_THz": 1.5}, "the_neighbours_of_the_empty_site": [{"to": "1 Ga", "distance_Å": 1.62}, {"to": "1 Ga", "distance_Å": 1.67}, {"to": "2 Ga", "distance_Å": 2.19}], "O's_neighbours_in_the_pure_crystal": [{"to": "2 Ga", "distance_Å": 1.93, "stretching_constant_eV_per_Å2": 6.1}, {"to": "2 Ga", "distance_Å": 2.08, "stretching_constant_eV_per_Å2": 1.3}]}}, "agreement": "At 300 K, 1e20 of these defects per cm³ lower the mean conductivity by 12% in r²SCAN, 11% in HSE06 and 12% in PBEsol. So the methods agree closely on the added resistivity, whose largest value is 1.07 times the smallest. The lowest resonance is at 1.5 THz in r²SCAN, 1.4 THz in HSE06 and 1.5 THz in PBEsol.", "structure": {"host": {"cell_in_Å": {"r²SCAN": {"a": 4.996, "c": 13.465}, "HSE06": {"a": 4.986, "c": 13.454}, "PBEsol": {"a": 5.004, "c": 13.452}}, "sites_in_r²SCAN": [["Ga", "12c", 0.0, 0.0, 0.1448], ["O", "18e", 0.3033, 0.0, 0.25]], "starting_structure": "a measured one from the Crystallography Open Database"}, "nearby_atoms_in_r²SCAN_in_Å_from_the_empty_site_with_x_along_a_and_y_in_the_plane_of_a_and_b": [["Ga", 0.88, -1.2, 0.65], ["Ga", 0.89, 1.21, -0.66], ["Ga", -1.6, 0.0, -1.49], ["Ga", -1.6, 0.0, 1.49], ["O", -2.24, 1.27, 0.0], ["O", -2.24, -1.27, 0.0], ["O", -0.55, 1.41, -2.22], ["O", -0.55, -1.41, 2.22], ["O", -0.75, -1.55, -2.22], ["O", -0.75, 1.55, 2.22], ["O", 1.74, 0.11, -2.24], ["O", 1.74, -0.11, 2.24], ["O", 0.24, -2.95, 0.0], ["O", 0.24, 2.96, 0.0], ["O", 2.73, -1.3, 0.0], ["O", 2.73, 1.3, 0.0]]}, "notes": {"on all the methods": ["These values are for this defect alone, spread at random, with no clusters or precipitates. The higher concentrations may be far more than the crystal can dissolve.", "Spin–orbit coupling is left out.", "In r²SCAN, the added resistivity at 1e20 per cm³ changes by 1.5% without the finest mesh of wavevectors, by relaxation times, and by 1.2% if the second neighbours' own force constants come from the strain alone.", "One of the pure crystal's shear moduli can be found from its long waves in two ways, which elasticity requires to agree. As speeds of sound, they differ by 13% in r²SCAN, probably from errors in the supercell's most distant force constants. ", "The pure crystal's own force constants and scattering rates were calculated once beforehand, in 842 core-hours, which the runs below leave out."]}, "run_times": ["r²SCAN relaxation in VASP, 6 runs (79 atoms): 598 to 1,590 s each on 16 vCPUs (AMD EPYC, Intel Xeon).", "r²SCAN force constants in VASP, 4 runs (79 atoms): 2,269 to 4,219 s each on 16 vCPUs (AMD EPYC, Intel Xeon).", "the change in the force constants, and the supercell's stability, 4 runs: 1 to 2 s each on 4 vCPUs (AMD EPYC, Intel Xeon).", "r²SCAN relaxation in VASP (159 atoms): 1,232 s on 32 vCPUs (Intel Xeon).", "r²SCAN force constants in VASP, 4 runs (159 atoms): 1,775 to 3,438 s each on 32 vCPUs (AMD EPYC, Intel Xeon).", "the T-matrix, and the Boltzmann equation in phono3py, 3 runs: 174 to 344 s each on 16 vCPUs (AMD EPYC, Intel Xeon).", "the scattering's phase shifts, for any resonances, 3 runs: 62 to 71 s each on 16 vCPUs (AMD EPYC, Intel Xeon).", "HSE06 relaxation in VASP (79 atoms): 995 s on 32 vCPUs (AMD EPYC).", "HSE06 force constants in VASP, 4 runs (79 atoms): 1,878 to 2,755 s each on 32 vCPUs (AMD EPYC).", "PBEsol relaxation in VASP (79 atoms): 256 s on 16 vCPUs (AMD EPYC).", "PBEsol force constants in VASP (79 atoms): 1,412 s on 16 vCPUs (AMD EPYC)."]}